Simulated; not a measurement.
{"formula": "Sc11Ir4Al9", "space_group": "Cmmm", "property": "optical response and colour of a metal", "method": {"name": "r²SCAN", "program": "dft", "known_error": "In our tests on 21 metals, its reflectance near 633 nm missed the measured one by 4 percentage points in the median, but by 19 to 28 in copper, TiN and AuAl₂, and in an earlier test by 38 in VN."}, "notes": ["The spectrum is that of independent particles, without local fields or spin–orbit coupling. The free electrons' damping isn't calculated, but taken as 0.1 eV. The transitions between bands are smeared by 0.1 eV, and their lifetimes, which would smooth peaks and dips, are left out.", "A reflectance is a flat surface's at normal incidence, and the colour is that of its mirror reflection in daylight. They and ε are means over polarisations. The film is free-standing and has that mean ε, and the sunlight is AM1.5G. The sphere is far smaller than the wavelength, and a value for a range is a mean over photon energy.", "The lowest plasmon is taken as the first energy at which ε₁ rises through zero with an ε₂ under 2, or under 5 if that zero is sharp. The strongest peak of energy loss can lie far higher. Over 8 eV ε₁ often grazes zero, so the plasmon can be many eV wide, and another zero could have counted. Its energy hasn't been tested against measurement."], "values": {"unscreened_plasma_energy_of_free_electrons_eV": 2.7, "least_unscreened_plasma_energy_over_polarisations_eV": 1.63, "polarisation_of_plasmon_and_onset": "along c", "lowest_plasmon_eV": 14.74, "interband_onset_eV": null, "reflectance_percent": {"450 nm": 51, "550 nm": 51, "633 nm": 54, "650 nm": 55}, "permittivity_at_633_nm": {"ε1": -1.1, "ε2": 19}, "interband_ε2": {"0.5 eV": 83, "0.75 eV": 54, "1 eV": 39, "1.25 eV": 28, "1.5 eV": 23, "2 eV": 18, "3 eV": 14, "5 eV": 9.7}, "plasmonic_quality_−ε1/ε2_at_633_nm": 0.06, "colour_CIELAB": {"L*": 77, "a*": 1, "b*": 0, "C*": 1}, "sunlight_absorbed_by_an_opaque_piece_percent": 42, "daylight_through_a_10_nm_film_percent": 25, "width_of_hyperbolic_range_eV": 0.0, "absorption_of_a_small_sphere_in_water_um2_per_um3": {"400 to 700 nm": 16, "700 to 1350 nm": 5.4}, "mean_interband_ε2_from_800_to_2500_nm": 42}, "structure": {"cell": {"a": 13.582, "b": 20.45, "c": 3.237}, "sites": [["Sc", "2a", 0, 0, 0], ["Sc", "4g", 0.3073, 0, 0], ["Sc", "4i", 0, 0.1612, 0], ["Sc", "4i", 0, 0.3741, 0], ["Sc", "8p", 0.2344, 0.1745, 0], ["Ir", "8q", 0.1588, 0.3963, 0.5], ["Al", "2c", 0.5, 0, 0.5], ["Al", "8q", 0.1017, 0.2676, 0.5], ["Al", "8q", 0.147, 0.0699, 0.5]], "relaxed_in": "r²SCAN", "starting_structure": "a calculated one from the Alexandria database"}, "ground_state": {"method": "r²SCAN", "program": "dft", "energy_above_hull_meV_per_atom": 53, "magnetic_order": "none"}, "notes_on_the_results": {"notes": ["The free electrons' plasma energy is 2.70 eV (2.2 along a, 1.6 along b and 3.8 along c). The plasmon is given for light polarised along c, where the crystal conducts best. That polarisation's ε₁ first rises through zero at 1.64 eV, but with an ε₂ of 18 that is too damped to count as a plasmon. The lowest zero that is sharp, or has little loss, is the plasmon at 14.74 eV.", "For light polarised along c, the ε₂ of the transitions between bands is already over 1 at 0.3 eV, the lowest energy that is looked at, so no onset is given. A clear window, in which it stays under 1 just above the plasmon, is looked for only where the plasmon lies under 5 eV.", "The absorption of a small sphere of it in water has no strong, clear peak between 0.5 and 5 eV, but rises to 51 μm² per μm³ by 5 eV. The sphere's plasmon needs ε₁ near −3.5 and a small ε₂.", "From 0.3 eV, the lowest energy that is looked at, to 1.62 eV, ε₁ is negative for one polarisation and positive for another, and that is the widest of several such stretches. But to count as hyperbolic it has to be larger in size than ε₂ in both, and no such range is 0.05 eV wide. Within that stretch it comes nearest at 0.38 eV, where ε is −25 + 108i along a, 26 + 92i along b and −33 + 108i along c."]}, "run_times": {"this_property": ["r²SCAN single point with independent-particle optics (24 atoms, 168 k-points, 84-point k-mesh for the optics, 316 bands, k·p interpolation between the k-points): 84 s on 16 vCPUs (AMD EPYC)."]}}